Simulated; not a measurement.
{"formula": "GaAsO3", "space_group": "R3m", "property": "band gap", "method": {"name": "HSE06, without phonons or spin–orbit coupling, but for the values that name the coupling", "program": "dft", "known_error": "In our tests on crystals other than halides to which it gave 4 to 6 eV, HSE06 missed 14 measured band gaps by 0.4 eV on average, nearly always too narrow, and 28 edges of absorption by as much, either way."}, "notes": ["HSE06's band edges were sought on its k-mesh, at points where the ground state's bands lie at or near their edges, and where its own levels pointed to a narrower gap. So a place that symmetry doesn't fix is usually taken from those bands, and is only rough.", "Coordinates of k are in the reciprocal axes of the conventional cell."], "structure": {"cell": {"a": 5.452, "c": 7.257}, "sites": [["Ga", "3a", 0, 0, 0], ["As", "3a", 0, 0, 0.3761], ["O", "9b", 0.1811, 0.8189, 0.8904]], "relaxed_in": "r²SCAN", "starting_structure": "a calculated one from the Open Quantum Materials Database"}, "values": {"band_gap_eV": 4.42, "gap_type": "indirect", "valence_top_at": "near k = (0.33, 0.33, 0)", "conduction_bottom_at": "Γ", "least_direct_gap_eV": 5.34, "least_direct_gap_at": "Γ", "band_gap_with_spin_orbit_eV": 4.42}, "ground_state": {"method": "r²SCAN", "program": "dft", "energy_above_hull_meV_per_atom": 86, "band_gap_eV": 3.41, "magnetic_order": "none"}, "notes_on_the_results": {"notes": ["Spin–orbit coupling doesn't change the gap in r²SCAN on this structure, and so is taken not to change HSE06's."]}, "run_times": {"this_property": ["HSE06 single point with band energies (5 atoms, 108 k-points, bands at 3 k-points): 9 s on 16 vCPUs (AMD EPYC).", "r²SCAN+SOC single point with band energies (5 atoms, 175 k-points, with a search for the band edges over many further k-points): 17 s on 4 vCPUs (AMD EPYC).", "Together these used 3.5 vCPU-minutes.", "Of these, the runs added for a study of the band edges with spin–orbit coupling (methods run: r²SCAN+SOC) used 68 vCPU-seconds.", "A calculation may also rest on runs that weren't added for it."]}}